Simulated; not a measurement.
{"formula": "LiGaSiO4", "space_group": "R3", "property": "electric field gradients and quadrupole couplings", "method": {"name": "r²SCAN", "program": "dft", "known_error": "In our tests on 74 crystals, 83 quadrupole couplings of various elements lay typically 10% from the measured ones, and within 25% four times in five, though small ones can be far off."}, "notes": ["The gradients are for atoms at rest. Vzz is the tensor's principal value of largest size. A coupling is the size of eQVzz/h, for the isotope's tabulated quadrupole moment Q (Stone, IAEA, INDC(NDS)-0833, 2021). A site's number counts its element's sites in the structure's order.", "The remaining notes are on the crystal's structure and ground state.", "The gap in r²SCAN is typically 20 to 30% too narrow, by our tests."], "caution": "Some of these results are doubtful; see the notes after them.", "values": {"sites": {"Li1": {"Vzz_1e21_V_per_m2": -0.042, "asymmetry": 0.4, "isotope": "7Li", "quadrupole_coupling_size_MHz": 0.04, "highest_NQR_line_MHz": 0.021}, "Li2": {"Vzz_1e21_V_per_m2": 0.08, "asymmetry": 0.68, "isotope": "7Li", "quadrupole_coupling_size_MHz": 0.078, "highest_NQR_line_MHz": 0.042}, "Ga1": {"Vzz_1e21_V_per_m2": -2.51, "asymmetry": 0.94, "Vzz_axis": "at 45° to its shortest bond (to O)", "isotope": "69Ga", "quadrupole_coupling_size_MHz": 10.4, "highest_NQR_line_MHz": 5.91}, "Ga2": {"Vzz_1e21_V_per_m2": 2.06, "asymmetry": 0.92, "Vzz_axis": "at 60° to its shortest bond (to O)", "isotope": "69Ga", "quadrupole_coupling_size_MHz": 8.5, "highest_NQR_line_MHz": 4.81}, "Si1": {"Vzz_1e21_V_per_m2": -0.84, "asymmetry": 1.0}, "Si2": {"Vzz_1e21_V_per_m2": -0.46, "asymmetry": 0.95}, "O1": {"Vzz_1e21_V_per_m2": 7.86, "asymmetry": 0.72, "isotope": "17O", "quadrupole_coupling_size_MHz": 4.87, "highest_NQR_line_MHz": 1.35}, "O2": {"Vzz_1e21_V_per_m2": 7.9, "asymmetry": 0.72, "isotope": "17O", "quadrupole_coupling_size_MHz": 4.89, "highest_NQR_line_MHz": 1.35}, "O3": {"Vzz_1e21_V_per_m2": 7.42, "asymmetry": 0.82, "isotope": "17O", "quadrupole_coupling_size_MHz": 4.59, "highest_NQR_line_MHz": 1.25}, "O4": {"Vzz_1e21_V_per_m2": 7.75, "asymmetry": 0.58, "isotope": "17O", "quadrupole_coupling_size_MHz": 4.8, "highest_NQR_line_MHz": 1.36}, "O5": {"Vzz_1e21_V_per_m2": 8.0, "asymmetry": 0.69, "isotope": "17O", "quadrupole_coupling_size_MHz": 4.95, "highest_NQR_line_MHz": 1.38}, "O6": {"Vzz_1e21_V_per_m2": 7.76, "asymmetry": 0.71, "isotope": "17O", "quadrupole_coupling_size_MHz": 4.8, "highest_NQR_line_MHz": 1.33}, "O7": {"Vzz_1e21_V_per_m2": 8.27, "asymmetry": 0.52, "isotope": "17O", "quadrupole_coupling_size_MHz": 5.12, "highest_NQR_line_MHz": 1.47}, "O8": {"Vzz_1e21_V_per_m2": 8.2, "asymmetry": 0.55, "isotope": "17O", "quadrupole_coupling_size_MHz": 5.07, "highest_NQR_line_MHz": 1.45}}}, "structure": {"cell": {"a": 13.642, "c": 9.082}, "sites": [["Li", "9b", 0.0168, 0.2069, 0], ["Li", "9b", 0.143, 0.6881, 0.1639], ["Ga", "9b", 0.0194, 0.2152, 0.3319], ["Ga", "9b", 0.1376, 0.6805, 0.4985], ["Si", "9b", 0.0126, 0.2099, 0.6666], ["Si", "9b", 0.1373, 0.6833, 0.833], ["O", "9b", 0.0016, 0.3235, 0.6655], ["O", "9b", 0.0123, 0.6714, 0.8334], ["O", "9b", 0.0733, 0.2034, 0.5141], ["O", "9b", 0.0818, 0.207, 0.81], ["O", "9b", 0.1038, 0.2149, 0.1759], ["O", "9b", 0.2024, 0.7394, 0.678], ["O", "9b", 0.2109, 0.7576, 0.974], ["O", "9b", 0.2173, 0.7682, 0.342]], "relaxed_in": "r²SCAN", "starting_structure": "a measured one from the Crystallography Open Database"}, "ground_state": {"method": "r²SCAN", "program": "dft", "energy_above_hull_meV_per_atom": 0, "magnetic_order": "none"}, "notes_on_the_results": {"notes": ["By Löwdin's projections, Ga1's p orbital along the axis of Vzz holds 0.41 electrons, and the two across it 0.41 each on average; Ga2's p orbital along the axis of Vzz holds 0.41 electrons, and the two across it 0.41 each on average. These counts move charge from anions to cations, so they compare only between sites with like neighbours, and to about 0.03 electron. In our tests an imbalance of under 0.2 electron followed the gradient poorly.", "Where the asymmetry is near 1, Vzz's sign and axis say little."]}, "run_times": {"this_property": ["r²SCAN single point with electric field gradients (42 atoms, 100 k-points): 23 s on 16 vCPUs (AMD EPYC).", "r²SCAN single point (42 atoms, 100 k-points): 30 s on 16 vCPUs (AMD EPYC).", "Together these used 14 vCPU-minutes."]}}